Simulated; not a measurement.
{"formula": "Cs3UI2Cl6", "space_group": "C2/m", "property": "refractive index and optical absorption", "method": {"name": "r²SCAN+U by independent particles, moved to HSE06's gap, without excitons, local fields, phonons or spin–orbit coupling", "program": "dft", "known_error": "In our test on PbTe, whose gap spin–orbit coupling nearly closes, this method falsely made it a solar cell of 28% efficiency."}, "notes": ["Spin–orbit coupling, which is left out, splits a partly filled f shell, and may change the gap and this spectrum markedly.", "The onsets share the error of HSE06's gap. We have no test on such magnets, and in our tests on four magnetic dioxides of actinides HSE06 missed the measured gap by 0.3 eV on average.", "Coordinates of k are in the reciprocal axes of the conventional cell.", "The remaining notes are on the crystal's structure and ground state.", "The ground state's moments on uranium are the spins alone, without the orbital moments that spin–orbit coupling brings. The real moments on uranium, and their order, may be quite different, or they may vanish.", "The ground state's two gaps alone don't show whether spin–orbit coupling has inverted the bands.", "In our tests on UO₂, CeO₂ and CeF₃, the gap in r²SCAN+U was about 1 to 3 eV too narrow (against the measured gaps in Chen and Kaltsoyannis, J. Phys. Chem. C 126, 11426, 2022; Lukens et al., Chemical Science, 2023; and Itoh et al., Journal of Luminescence, 2009).", "With spin–orbit coupling a gap in r²SCAN+U is usually too narrow, unless the bands are inverted, so it needn't be nearer the real one than the gap without.", "r²SCAN+U can choose the wrong magnetic order, or give one to a crystal that really has none."], "caution": "Some of these results are doubtful; see the notes after them.", "values": {"refractive_index_at_long_wavelengths": 1.79, "electronic_permittivity": 3.21, "refractive_index_at_589_nm": 1.76, "refractive_index_at_589_nm_by_polarisation": {"at 39° from a": 1.67, "along b": 1.69, "at 38° from c": 1.93}, "birefringence_at_long_wavelengths": 0.142, "birefringence_at_589_nm": 0.263, "abbe_number": null, "onset_of_direct_absorption_at_1_per_μm_eV": 1.73, "onset_above_band_gap_eV": 0.04, "onset_of_direct_absorption_at_10_per_μm_eV": 1.81, "direct_absorption_at_589_nm_per_μm": 11, "efficiency_of_an_ideal_solar_cell_0.5_μm_thick_by_direct_absorption_percent": 24.7}, "structure": {"cell": {"a": 18.478, "b": 9.639, "c": 5.921, "beta": 89.32}, "sites": [["Cs", "2a", 0, 0, 0], ["Cs", "4f", 0.25, 0.25, 0.5], ["U", "2d", 0, 0.5, 0.5], ["I", "4i", 0.2011, 0, 0.988], ["Cl", "4i", 0.3902, 0, 0.2516], ["Cl", "8j", 0.0618, 0.3105, 0.2669]], "relaxed_in": "r²SCAN+U (U = 1 eV on uranium)", "starting_structure": "a calculated one from the Alexandria database"}, "ground_state": {"method": "r²SCAN+U", "program": "dft", "energy_above_hull_meV_per_atom": 98, "magnetic_order": "ferromagnetic", "kind_of_order_is_decided_in_this_method": false}, "notes_on_the_results": {"notes": ["Spin–orbit coupling takes much of r²SCAN+U's gap, so this spectrum, which lacks it, may be far from the real one.", "Every transition is moved up by 0.82 eV, which makes the least direct gap 1.71 eV, as in HSE06. That is also its band gap, to within 0.02 eV.", "The transition across r²SCAN+U's least direct gap, at the zone-boundary point k = (1, 0, 0), is weak: its Kane energy 2|p|²/m is 0.04 eV, as a mean over polarisations. No transition at that point up to 3.0 eV higher has a mean Kane energy of 1 eV.", "The polarisations' onsets lie close together: their spread, from where one reaches 1 per μm to where all do, is 0.04 eV.", "Up to 9 eV, the mean ε₂, smoothed by 0.1 eV, has 7 peaks, of which the lowest in energy and the most prominent are 2.1 at 1.9 eV, 1.3 at 4.3 eV, 2.7 at 5.9 eV and 3.5 at 7.9 eV.", "Light of 589 nm lies above the direct gap, so the index there is the real part of a complex one, which we haven't tested and which can change fast with the wavelength. The mean index doesn't rise from 656 nm to 486, where it is 1.83 and 1.68, so it has no Abbe number.", "Sunlight (AM1.5G) offers 22.8 mA/cm² above the band gap of 1.69 eV, of which a film 500 nm thick on a mirror, with no reflection at its front, absorbs 19.4. With only the radiative loss of a perfect absorber with that gap, a film's efficiency would be 24.7%.", "In a magnet one shift for all transitions is crude, and those within an ion's own shell, which colour many such crystals, are missing. With uranium, spin–orbit coupling could lower the edge by anything from almost nothing to about 1.2 eV, and no value from this spectrum is corrected for that. If p, d or f levels of uranium and I form a band edge, spin–orbit coupling mixes them, which can brighten a weak or forbidden transition, though not one that parity forbids. r²SCAN+U misplaces the f levels of uranium, so the transitions from or to them are unreliable.", "The remaining notes are on the crystal's structure and ground state.", "The magnetic order is undecided, since the lowest states are too close to rank with confidence."]}, "run_times": {"this_property": ["HSE06 single point with band energies (12 atoms, 18 k-points, bands at 5 k-points, spin-polarised): 6.6 min on 16 vCPUs (Intel Xeon).", "HSE06 single point with band energies (12 atoms, 18 k-points, bands at 5 k-points, spin-polarised): 4.6 min on 32 vCPUs (Intel Xeon).", "PBEsol+U single point, 2 runs (12 atoms, 9 k-points, spin-polarised): 30 s each on 4 vCPUs (Intel Xeon).", "PBEsol+U search for the lowest filling of the orbitals (12 atoms, 9 k-points, spin-polarised, light settings): 3.5 min on 4 vCPUs (Intel Xeon).", "r²SCAN+U single point with independent-particle optics, 2 runs (12 atoms, 80 k-points, spin-polarised): 84 s (1 k-point for the optics, 35 empty bands) and 21 min (99 empty bands, k·p interpolation between the k-points) on 16 vCPUs (Intel Xeon).", "Together these used 10 vCPU-hours."]}}